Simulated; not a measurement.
{"conductor": "TiSi2 (C54)", "space_group": "Fddd", "boundary": "(131) twin boundary", "disorientation_deg": 67, "guest": "Mo in place of Si", "series": ["The resistance that guests add to the (131) twin boundary of TiSi2 (C54)", "The resistance that Mo adds to conductors' grain boundaries"], "method": "Landauer transmission at zero bias between two semi-infinite perfect crystals, from plane-wave PAW DFT in our DFT code, in r²SCAN, PBEsol and LAK (the meta-GGA of Lebeda, Aschebrock and Kümmel), all on one structure. The junction's potential comes from a slab of 132 atoms, with about 15 Å or more of each crystal, k-points that span 38 Å or more, a Gaussian smearing of 0.1 eV and no search for lower electronic states. Each crystal's potential comes from a bulk run of its own. The plane waves fade out smoothly around 450 eV in r²SCAN, 330 eV in PBEsol and 570 eV in LAK. The conductance per area, G, is averaged over the electrons' energies at 300 K, with the atoms at rest, and is summed over 790 inequivalent k-points in r²SCAN, which the program refined. With G₁ and G₂ the perfect crystals' ballistic conductances, the specific resistance is 1/G − (1/G₁ + 1/G₂)/2, a formula that takes the arriving electrons' directions to be randomised. 1 fΩ m² is 10⁻¹⁵ Ω m². Those sizes and methods are of the cell with 2.74 guests per nm². The clean boundary has the same cutoffs, in its own repeat.", "structure_found_by": "The clean boundary is flat, ordered and at 0 K. 1,175 trials on interatomic potentials, ranked by the learned potential PET-MAD, proposed its forms, at the crystal's own composition. r²SCAN relaxed the best in a periodic bicrystal, whose boundaries are about 14 Å apart, and this is the lowest that ended soundly, or the simplest that ties with it. It was then set between two perfect crystals at r²SCAN's lattice, which were held at the offset of that bicrystal's grains, and r²SCAN relaxed the 21 Å between them again, in a slab with about 7 Å or more of each. At 1.37 guests per nm², a learned potential proposed the guest's sites, r²SCAN relaxed 6 of them, and the lowest sound one was taken. Each denser cell starts from that site in a smaller repeat, with no new search, so it needn't be the lowest form at its coverage, and whether it would form wasn't calculated. Every cell was relaxed as a bicrystal with guests at one of its two boundaries, whose grains could part and slide, and then between perfect crystals as the clean one was. The guests are an ordered array, and not a random one. The dilute guest had no moment over 0.1 μB, so no cell has spin.", "tests": "On 15 ordered grain boundaries in 11 conductors, 25 Å of each crystal in the slab changed the resistance by at most 0.5%. Relaxing a region about 10 Å thicker around each of those boundaries changed its resistance by at most 2%. As a second code, SIESTA with TBtrans repeated 200 of our smaller ordered boundaries in PBEsol, on the same structures and by the same formula. Of those, 95 had a guest, and 183 were drawn at random. It gave no result on 2 more. Our DFT code's whole resistance differed from SIESTA's by a median 1.3%, and by at most 20%. In seven null tests, in which the guest was the host's own atom in a shaken supercell, the resistance came within 1.5% of the clean boundary's, and our margin for a real change is twice that. Without the refined run, what the guests add in the main method moved by a median 0.2% of the clean boundary's resistance, and by at most 3%, in 51 cells of 19 cases. A null test at copper's coherent twin was then 3.6% off, so without that run the margin is 7% at a boundary that reflects under a tenth.", "lab_check": "We found no usable measurement of what a known amount of an impurity adds to a boundary's resistance. On elemental metals' clean boundaries this method missed its lab check, as in earlier studies, since real polycrystals resisted up to several times as much.", "the_dilute_site": {"about": "In r²SCAN, PBEsol and RPBE, on r²SCAN's structures, scaled to each method's lattice, at a fixed length and at 0 K. A negative energy favours the boundary over the guest's lowest such site in the bulk. In 20 tests, twice the area moved such an energy by about 0.04 eV on average (3 to 6% of the mean size), and by 0.2 eV at most. The lab check above isn't of these energies.", "sort": "in place of Si", "distance_from_the_boundary's_plane_A": 0.37, "segregation_energy_eV": {"r²SCAN": -1.08, "PBEsol": -0.99, "RPBE": -0.97}}, "by_coverage": [{"guests_per_nm2": 1.37, "guests'_spacing_along_their_rows_and_between_those_A": [8.3, 8.8], "doubts": ["Some of these results are doubtful; see the notes after them."], "results": {"r²SCAN": {"specific_resistance_fOhm_m2": 1.93, "conductance_per_fOhm_m2": 0.2826, "perfect_crystal's_ballistic_conductance_per_fOhm_m2": 0.624, "percent_of_channels_reflected": 54.7, "program's_estimate_of_the_k_sum's_error_in_the_conductance_percent": 0.7}, "PBEsol": {"specific_resistance_fOhm_m2": 1.94, "conductance_per_fOhm_m2": 0.2822, "perfect_crystal's_ballistic_conductance_per_fOhm_m2": 0.623, "percent_of_channels_reflected": 54.7, "program's_estimate_of_the_k_sum's_error_in_the_conductance_percent": 0.7}, "LAK": {"specific_resistance_fOhm_m2": 1.91, "conductance_per_fOhm_m2": 0.2859, "perfect_crystal's_ballistic_conductance_per_fOhm_m2": 0.628, "percent_of_channels_reflected": 54.5, "program's_estimate_of_the_k_sum's_error_in_the_conductance_percent": 0.7}}, "clean_boundary's_specific_resistance_fOhm_m2": {"r²SCAN": 1.94, "PBEsol": 1.92, "LAK": 1.91}, "added_resistance_fOhm_m2": {"r²SCAN": -0.01, "PBEsol": 0.02, "LAK": 0.0}, "added_as_percent_of_the_clean": {"r²SCAN": 0, "PBEsol": 1, "LAK": 0}, "agreement": "The change is within our margin of 3% in every method.", "in_r²SCAN": {"guest's_neighbours_within_1.25_times_its_shortest_bonds_A": {"Si": [2.42, 2.47, 2.51, 2.56, 2.59, 2.88, 2.91], "Ti": [2.71, 2.97, 3.0]}, "widening_over_the_clean_boundary_A": 0.11, "grains'_slide_from_the_start_A": 0.18, "largest_change_in_a_distance_under_3.5_A_from_the_start_A": 0.11, "guest's_Bader_charge_e": -0.01}, "notes_on_the_results": {"doubts": ["In r²SCAN and PBEsol and LAK this cell or the clean one lacks the second, refined self-consistent run, so their difference is less sure."]}}, {"guests_per_nm2": 2.74, "guests'_spacing_along_their_rows_and_between_those_A": [4.9, 7.5], "doubts": ["Some of these results are doubtful; see the notes after them."], "results": {"r²SCAN": {"specific_resistance_fOhm_m2": 2.31, "conductance_per_fOhm_m2": 0.2552, "perfect_crystal's_ballistic_conductance_per_fOhm_m2": 0.624, "percent_of_channels_reflected": 59.1, "program's_estimate_of_the_k_sum's_error_in_the_conductance_percent": 0.7}, "PBEsol": {"specific_resistance_fOhm_m2": 2.3, "conductance_per_fOhm_m2": 0.2561, "perfect_crystal's_ballistic_conductance_per_fOhm_m2": 0.623, "percent_of_channels_reflected": 58.9, "program's_estimate_of_the_k_sum's_error_in_the_conductance_percent": 0.7}, "LAK": {"specific_resistance_fOhm_m2": 2.28, "conductance_per_fOhm_m2": 0.2584, "perfect_crystal's_ballistic_conductance_per_fOhm_m2": 0.628, "percent_of_channels_reflected": 58.8, "program's_estimate_of_the_k_sum's_error_in_the_conductance_percent": 0.7}}, "clean_boundary's_specific_resistance_fOhm_m2": {"r²SCAN": 1.94, "PBEsol": 1.92, "LAK": 1.91}, "added_resistance_fOhm_m2": {"r²SCAN": 0.37, "PBEsol": 0.38, "LAK": 0.37}, "added_as_percent_of_the_clean": {"r²SCAN": 19, "PBEsol": 20, "LAK": 19}, "agreement": "All 3 methods with a value have it raise the resistance, by 19% to 20%.", "in_r²SCAN": {"guest's_neighbours_within_1.25_times_its_shortest_bonds_A": {"Si": [2.45, 2.51, 2.51, 2.59, 2.59, 2.69, 3.06], "Ti": [2.77, 2.89, 2.99]}, "widening_over_the_clean_boundary_A": 0.12, "grains'_slide_from_the_start_A": 0.26, "largest_change_in_a_distance_under_3.5_A_from_the_start_A": 0.52, "guest's_Bader_charge_e": 0.03}, "notes_on_the_results": {"doubts": ["In r²SCAN and PBEsol and LAK this cell or the clean one lacks the second, refined self-consistent run, so their difference is less sure."]}}], "the_boundary": {"about": "In r²SCAN, for the clean boundary in the periodic bicrystal. A bond joins unlike atoms within 3.47 Å. An atom is disturbed if its neighbours lie, as a root mean square, over a tenth of the shortest bond from their places in either grain.", "lattice_constants_A": [4.779, 8.228, 8.521], "energy_J_m2": 0.543, "excess_volume_A3_per_A2": -0.03, "repeat's_area_A2": 36.6, "the_boundary's_plane_is": "no mirror or glide plane", "disturbed_atoms_per_nm2": 32.8, "net_bonds_missing_per_nm2": 2.7, "shortest_distances_A": {"bicrystal": {"Si–Si": 2.42, "Si–Ti": 2.49, "Ti–Ti": 3.11}, "bulk": {"Si–Si": 2.52, "Si–Ti": 2.55, "Ti–Ti": 3.19}}}, "structure_at_2.74_guests_per_nm2": {"guest's_place_among_the_atoms_between_counted_from_0": 29, "repeat_in_the_plane_A": [[4.885, 0.0, 0.0], [1.3787, 7.4844, 0.0]], "lower_crystal": {"fills_the_heights_below_A": 2.971, "vectors_A": [[-4.885, 0.0, 0.0], [-1.3787, -7.4844, 0.0], [-2.5475, -3.482, 2.2912]], "atoms_A": [["Ti", 2.503, 3.429, 12.422], ["Ti", 3.776, 4.039, 9.558], ["Si", 5.05, 3.914, 5.577], ["Si", 5.05, 5.384, 7.811], ["Si", 3.776, 2.512, 7.238], ["Si", 3.776, 5.565, 11.877]]}, "atoms_between_A": [["Si", 3.882, 4.865, 3.236], ["Ti", 5.051, 2.391, 3.259], ["Si", 2.711, 7.396, 3.289], ["Si", 1.439, 6.001, 4.95], ["Ti", 2.606, 3.52, 4.983], ["Si", 3.777, 1.047, 5.011], ["Si", 1.334, 1.38, 5.516], ["Ti", 3.88, 6.391, 5.549], ["Si", 5.05, 3.915, 5.578], ["Si", 3.774, 2.511, 7.232], ["Ti", 0.061, 0.038, 7.268], ["Si", 2.606, 5.043, 7.292], ["Si", 5.045, 5.393, 7.814], ["Ti", 1.329, 2.906, 7.84], ["Si", 2.5, 0.425, 7.863], ["Si", 2.607, 6.514, 9.53], ["Ti", 3.771, 4.053, 9.552], ["Si", 4.933, 1.563, 9.563], ["Si", 2.491, 1.926, 10.11], ["Si", 1.338, 4.435, 10.159], ["Ti", 5.049, 6.923, 10.205], ["Si", 4.877, 3.076, 11.801], ["Ti", 1.284, 0.509, 11.838], ["Si", 3.738, 5.546, 11.948], ["Si", 1.212, 5.778, 12.292], ["Si", 3.74, 1.071, 12.387], ["Ti", 2.401, 3.383, 12.469], ["Si", 0.73, 1.701, 14.084], ["Ti", 4.737, 4.346, 14.177], ["Mo", 2.67, 6.182, 14.222], ["Ti", 3.172, 1.525, 14.869], ["Si", 5.211, 6.676, 14.96], ["Si", 2.252, 3.828, 14.999], ["Ti", 0.851, 0.401, 16.517], ["Si", 3.527, 5.479, 16.563], ["Si", 4.588, 2.898, 16.566], ["Ti", 1.064, 5.053, 17.033], ["Si", 2.131, 2.546, 17.102], ["Si", 3.316, 0.096, 17.231], ["Ti", 3.438, 3.903, 18.812], ["Si", 4.615, 1.443, 18.847], ["Si", 2.266, 6.376, 18.867], ["Si", 4.709, 6.032, 19.396], ["Si", 1.0, 3.527, 19.433], ["Ti", 2.163, 1.028, 19.436], ["Si", 2.276, 4.904, 21.095], ["Ti", 5.987, 7.385, 21.122], ["Si", 3.436, 2.379, 21.171], ["Si", 0.994, 2.043, 21.671], ["Ti", 4.716, 4.514, 21.698], ["Si", 3.546, 6.986, 21.739], ["Si", 3.44, 0.909, 23.389], ["Ti", 2.273, 3.388, 23.419], ["Si", 1.103, 5.862, 23.442]], "upper_crystal": {"fills_the_heights_above_A": 23.708, "vectors_A": [[4.885, 0.0, 0.0], [1.3787, 7.4844, 0.0], [2.5475, 3.482, 2.2912]], "atoms_A": [["Ti", 3.547, 3.996, 26.285], ["Ti", 2.273, 3.385, 23.421], ["Si", 0.999, 3.51, 19.44], ["Si", 0.999, 2.04, 21.674], ["Si", 2.273, 4.912, 21.101], ["Si", 2.273, 1.859, 25.741]]}}, "run_times": ["r²SCAN relaxation between two leads, in our DFT code (90 atoms): 16 s on one H200.", "r²SCAN relaxation of a bicrystal and its third vector, in our DFT code, 2 runs (144 atoms): 147 to 300 s each on 32 vCPUs (AMD EPYC, Intel Xeon).", "r²SCAN relaxation between two leads, in our DFT code, 2 runs (90 to 180 atoms): 141 to 318 s each on 32 vCPUs (AMD EPYC).", "r²SCAN transmission in our DFT code, 2 runs (132 to 264 atoms): 2,455 to 5,100 s each on 32 vCPUs (AMD EPYC, Intel Xeon).", "PBEsol transmission in our DFT code, 3 runs (132 to 264 atoms): 731 to 6,667 s each on 32 vCPUs (AMD EPYC, Intel Xeon).", "LAK transmission in our DFT code, 3 runs (132 to 264 atoms): 2,336 to 7,177 s each on 32 vCPUs (AMD EPYC, Intel Xeon).", "r²SCAN transmission in our DFT code (132 atoms): 93 s on one H100.", "r²SCAN relaxation of a bicrystal and its third vector, in our DFT code, 2 runs (72 atoms): 118 to 321 s each on 16 vCPUs (Intel Xeon, Intel Xeon Platinum 8375C)."]}